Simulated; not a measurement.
{"formula": "SbOF3", "space_group": "P-1", "property": "lattice thermal conductivity", "of": {"temperature_K": 600}, "method": {"name": "the phonons' Boltzmann equation with three-phonon, four-phonon and isotope scattering, and wave-like tunnelling between branches, on forces from r²SCAN+rVV10", "program": "The DFT code, phono3py 4.13 and FourPhonon 1.3, with our own scripts for the force constants", "known_error": "In our tests near 300 K, some in PBEsol, crystals that were too anharmonic for this method or had imaginary modes came out at 0.3 to 4 times the measured value."}, "notes": ["The crystal is taken as perfectly ordered, and any mixing of its elements on one kind of site, as in a solid solution, would usually lower the conductivity, and greatly if their masses differ widely.", "An element's sites are numbered in the order in which the structure lists them.", "Wavevectors q are in the reciprocal axes of the conventional cell.", "The values leave out spin–orbit coupling.", "The remaining notes are on the crystal's structure and ground state.", "The gap of a halide in r²SCAN+rVV10 is typically 25 to 35% too narrow, by our tests."], "caution": "Some of these results are doubtful; see the notes after them.", "structure": {"cell": {"a": 5.428, "b": 7.787, "c": 8.277, "alpha": 95.44, "beta": 115.02, "gamma": 100.42}, "sites": [["Sb", "2i", 0.0284, 0.0281, 0.2103], ["Sb", "2i", 0.0877, 0.3159, 0.5736], ["O", "2i", 0.0314, 0.7688, 0.6785], ["O", "2i", 0.1288, 0.8903, 0.3969], ["F", "2i", 0.0641, 0.8587, 0.0159], ["F", "2i", 0.184, 0.4475, 0.8003], ["F", "2i", 0.2336, 0.559, 0.5192], ["F", "2i", 0.3437, 0.1038, 0.9061], ["F", "2i", 0.4011, 0.1293, 0.2699], ["F", "2i", 0.4458, 0.2766, 0.6463]], "relaxed_in": "r²SCAN+rVV10", "starting_structure": "a calculated one from the Alexandria database"}, "values": {"conductivity_W_per_m_K": null}, "ground_state": {"method": "r²SCAN+rVV10", "program": "dft", "energy_above_hull_meV_per_atom": 33, "magnetic_order": "none"}, "notes_on_the_results": {"notes": ["The conductivity isn't settled, since at 600 K the calculated widths of its phonons are on average 8.8% of their frequencies, and we trust this perturbation theory only up to 8%. Without four-phonon scattering, whose calculated rates are unsure once they are so high, the mean width would be 3.8%. The fitted force constants give no imaginary phonon.", "Much of the heat would pass by tunnelling between modes, which this method overestimates in a crystal of weakly bound layers, chains or molecules. The solution itself came to 0.89 W/(m K), as a mean over directions. That and the figures below may be far off, and count as no values. In our tests, crystals that were too anharmonic mostly came out at 0.4 to 0.9 times their measured conductivities, but CuI at 4 times. The force constants were fitted to the forces in 142 randomly displaced supercells, with Born charges found by perturbation theory with r²SCAN.", "By direction, the solution came to 0.62 W/(m K) along a, 1.03 along b and 1.17 along c, and its principal values are 0.47, 1.02 and 1.19. The lowest lies 2° from the normal to b and c. The lowest isn't settled, since much of it is tunnelling between modes, which this method overestimates across weakly bound layers or chains.", "The heat capacity is 2.51 MJ/(m³ K). In displacements as large as classical thermal motion's, the cubic forces are 22% of the harmonic ones. The strongest bonds set that figure, which says little of a loosely held atom. Over all the modes, most of which carry little heat, the phonons' widths are on average 8.8% of their frequencies, and would be 3.8% without four-phonon scattering. Four-phonon collisions make 40% of the scattering of those that carry the heat.", "Half of the heat is carried by phonons below 31 cm⁻¹, and nine tenths below 226, in a spectrum that reaches 881 and whose widest gap runs from 527 to 628. Half is carried by free paths of over 7.7 nm, in modes that hold 0.50% of the heat capacity. Half is carried by phonons that are faster than 1.7 km/s, and half by those that live longer than 3.8 ps. These medians follow whichever modes still carry the heat, so more scattering can raise them.", "By frequency, in steps of 50 cm⁻¹ from zero, the shares of the heat are 71, 9, 5, 4, 4, 3, 1 and 0%, with 5% above 400. By branch, counted from the lowest at each wavevector, the first 6 carry 16, 30, 25, 3, 2 and 1%, and the other 54 together 23%.", "These are the 8 modes with the largest shares of the heat on this mesh of 441 wavevectors, each with its number of equivalent wavevectors, its frequency, speed and lifetime, and their joint share: branch 3 at q = (0, 0, 1/7), ×2, 27 cm⁻¹, 4.5 km/s, 10 ps, 4.5%; branch 3 at q = (0, 1/7, 0), ×2, 26 cm⁻¹, 4.0 km/s, 12 ps, 4.1%; branch 2 at q = (0, 1/7, 0), ×2, 10 cm⁻¹, 2.2 km/s, 28 ps, 2.9%; branch 3 at q = (1/9, −1/7, 2/63), ×2, 28 cm⁻¹, 3.6 km/s, 7.1 ps, 2.1%; branch 1 at q = (1/9, 0, 2/63), ×2, 11 cm⁻¹, 2.7 km/s, 11 ps, 1.8%; branch 3 at q = (0, 1/7, −1/7), ×2, 31 cm⁻¹, 3.6 km/s, 6.4 ps, 1.7%; branch 2 at q = (0, 0, 1/7), ×2, 10 cm⁻¹, 1.7 km/s, 25 ps, 1.5%; branch 2 at q = (0, 1/7, −1/7), ×2, 17 cm⁻¹, 2.2 km/s, 14 ps, 1.5%. The modes nearest Γ also stand for the longer waves that the mesh misses, so their shares, and those of the lowest frequencies, depend on the mesh. The four-phonon rates are sampled at random, so the lifetime and share of a mode that is scattered mostly that way can be far off.", "It would be 51% higher without four-phonon scattering, the same with one isotope of each element, and the same by relaxation times. Tunnelling between modes gives 47% of it, or 0.42 W/(m K), which is left out of the shares of the heat above. Our own correction for the longest sound waves, which phono3py's mesh samples poorly, gives 8% of the conductivity. In grains of 100 nm, whose walls scatter every phonon, it is 0.83 W/(m K), or 93% as much. That includes 0.42 W/(m K) of tunnelling, which was calculated again with the walls' scattering added to the modes' widths. Of the heat in those grains, tunnelling aside, half is carried below 34 cm⁻¹ and nine tenths below 245, and the lowest three branches carry 67%. Tunnelling isn't calculated again for the mean values without four-phonon scattering and with one isotope of each element, but is held at 0.42 W/(m K).", "By the fitted force constants, the lowest optical mode at Γ is 52 cm⁻¹, with 49% of its kinetic energy on F (19% on F5 and 16% on F6), 34% on Sb (18% on Sb2 and 15% on Sb1) and 18% on O (17% on O1); and the lowest mode of the waves that double the cell, at q = (0, 0, 1/2), is 20 cm⁻¹, with 61% of its kinetic energy on Sb (43% on Sb2 and 18% on Sb1), 28% on F and 11% on O. Under 40 cm⁻¹ the fit can be off by tens of cm⁻¹, and can hide a weak instability. A mode can be low because its atoms are heavy, so these shares needn't show which atom is held most loosely.", "At 600 K its phonons are strongly damped. Heat then also shifts their frequencies, which is left out, and can change the value by a third or more.", "A separate calculation of its harmonic spectrum, by frozen waves, found no imaginary mode at its own wavevectors.", "The remaining notes are on the crystal's structure and ground state.", "The crystal's relaxation moved far from the starting structure.", "Another structure of this formula, one built by analogy with a form of IOF₃, in space group P2_12_12_1, whose strongest bonds, judged by their lengths, form a three-dimensional network, lies 27 meV per atom below the crystal."]}, "run_times": {"this_property": ["Drawing of randomly displaced supercells: 3 s on 4 vCPUs (AMD EPYC).", "r²SCAN+rVV10 single point, 142 runs: from 8 s (80 atoms, 2 k-points) to 29 s (100 atoms, 4 k-points) on 16 vCPUs, summing to 32 min.", "r²SCAN+rVV10 single point, 4 runs (60 atoms, 3 k-points): 13 to 15 s each on 4 vCPUs (AMD EPYC), summing to 57 s.", "r²SCAN DFPT permittivity and Born charges with their ground state (20 atoms, 40 k-points, further k-points of its own for the field's response): 40 s on 16 vCPUs (AMD EPYC).", "phono3py and FourPhonon, phonon Boltzmann transport with three-phonon scattering and randomly sampled four-phonon processes, after a fit of force constants to given forces (20 atoms, 441 three-phonon q-points): 17 min on 16 vCPUs (AMD EPYC).", "Together these used 13 vCPU-hours."]}}